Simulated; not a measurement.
{"formula": "ScMg2Au4Zn", "space_group": "R-3m", "property": "relaxed structure and formation energy", "method": {"name": "r²SCAN", "program": "our DFT code", "known_error": "On alloys and other crystals with few anions or none in our tests, it missed measured formation enthalpies by 0.05 eV per atom and volumes by 1.5% on average. Its competing phases and elements may have used any of our builds. Put on one zero, their energies agreed within 0.13 meV per atom in nine of ten, but about one magnetic run in fifty ended in another state."}, "notes": ["A learned potential took the relaxation's first steps, and DFT finished it. No distortion of lower symmetry was looked for, except any that an order of spins or orbitals brings, so the crystal may be unstable against one.", "The values with spin–orbit coupling rest on a further run, with no atom moved. All the others leave it out. In our tests on six compounds, our DFT code and VASP differed by 0.01 eV per atom on average in the coupling's effect on the formation energy.", "The hull is built from a list of measured and predicted phases of these elements, in the same method. Most of those were relaxed by a learned potential and then loosely by DFT, which in a few left the potential's cell as it was.", "In our tests the cohesive energies of 22 transition metals missed by 0.4 eV per atom on average, and a compound carries its elements' errors in proportion.", "The states at the Fermi level are averaged over about 0.1 eV.", "A label such as Au1 counts that element's sites, in the structure's order.", "The formation energy is relative to hcp Sc (ferromagnetic in r²SCAN, unlike the real metal; the moments lower that metal by about 40 meV per Sc atom), hcp Mg, fcc Au and hcp Zn.", "Our list of phases has no other structure of this formula, so none was compared."], "values": {"formation_energy_eV_per_atom": -0.575, "energy_above_hull_meV_per_atom": 64, "cohesive_energy_eV_per_atom": 3.4, "band_gap_eV": 0.0, "states_at_fermi_level_per_eV_per_atom": 0.41, "unenhanced_sommerfeld_coefficient_mJ_per_K2_per_mol_of_atoms": 0.97, "density_g_per_cm3": 11.21, "volume_Å3_per_atom": 17.53, "magnetic_order": "none", "formation_energy_with_spin_orbit_eV_per_atom": -0.589, "band_gap_with_spin_orbit_eV": 0.0, "states_at_fermi_level_with_spin_orbit_per_eV_per_atom": 0.38, "dimensions_of_bonding": 3, "is_polar": false, "nearest_neighbours_Å": {"Au–Zn": 2.73, "Mg–Au": 2.8, "Sc–Au": 2.84}, "neighbours": {"Sc": "8 Au (2 at 2.84 and 6 at 2.87 Å) and 6 Mg at 3.30 Å", "Mg": "8 Au at 2.80 to 3.00 Å, 3 Zn at 3.25 Å and 3 Sc at 3.30 Å", "Au1": "4 Mg (1 at 2.80 and 3 at 2.82 Å), 3 Zn at 2.83 Å, 1 Sc at 2.84 Å and 6 Au (3 at 3.21 and 3 at 3.28 Å)", "Au2": "1 Zn at 2.73 Å, 4 Mg (3 at 2.81 and 1 at 3.00 Å), 3 Sc at 2.87 Å and 3 Au at 3.21 Å", "Zn": "8 Au (2 at 2.73 and 6 at 2.83 Å) and 6 Mg at 3.25 Å"}, "lowest_mixture_of_other_formulas": [{"formula": "MgAu", "space_group": "Pm-3m", "share_of_atoms": 0.5, "formation_energy_eV_per_atom": -0.61, "structure_is_from": "the Materials Project"}, {"formula": "ScAu2", "space_group": "I4/mmm", "share_of_atoms": 0.349, "formation_energy_eV_per_atom": -0.874, "structure_is_from": "the Materials Project"}, {"formula": "Sc2Zn17", "space_group": "R-3m", "share_of_atoms": 0.082, "formation_energy_eV_per_atom": -0.212, "structure_is_by_analogy": true}, {"formula": "AuZn3", "space_group": "Pm-3n", "share_of_atoms": 0.069, "formation_energy_eV_per_atom": -0.18, "structure_is_from": "the Materials Project"}], "energy_above_that_mixture_meV_per_atom": 64}, "structure": {"cell": {"a": 4.623, "c": 22.736}, "sites": [["Sc", "3a", 0, 0, 0], ["Mg", "6c", 0, 0, 0.2483], ["Au", "6c", 0, 0, 0.1249], ["Au", "6c", 0, 0, 0.3801], ["Zn", "3b", 0, 0, 0.5]], "relaxed_in": "r²SCAN", "before_relaxation": {"source": "a calculated one from the Alexandria database", "space_group": "R-3m", "cell": {"a": 4.659, "c": 23.068}, "sites": [["Sc", "3a", 0, 0, 0], ["Mg", "6c", 0, 0, 0.2475], ["Au", "6c", 0, 0, 0.1245], ["Au", "6c", 0, 0, 0.378], ["Zn", "3b", 0, 0, 0.5]]}}, "notes_on_the_results": {"notes": ["No lower state came from starting with parallel or opposed spins."]}, "run_times": {"relaxation_and_ground_state": ["The learned potential PET-MAD, first guess at the structure, which DFT may not use (8 atoms): 14 s on 4 vCPUs (AMD EPYC).", "Our DFT code, r²SCAN single point, 7 runs: from 7 s (8 atoms, 64 k-points, spin-polarised) to 25 s (16 atoms, 128 k-points, spin-polarised, light settings) on 4 vCPUs (AMD EPYC), summing to 97 s.", "Our DFT code, r²SCAN single point, 2 runs (16 atoms, 128 k-points, spin-polarised, light settings): 10 to 16 s each on 16 vCPUs (AMD EPYC).", "Our DFT code, r²SCAN relaxation (8 atoms, 256 k-points, 5 steps): 14 s on 4 vCPUs (AMD EPYC).", "Our DFT code, r²SCAN relaxation (8 atoms, 784 k-points, 5 steps): 15 s on 16 vCPUs (AMD EPYC).", "Our DFT code, r²SCAN single point with band energies (8 atoms, 392 k-points, bands at 154 k-points): 22 s on 4 vCPUs (AMD EPYC).", "Our DFT code, r²SCAN single point with density of states (8 atoms, 196 k-points, 1,568-point k-mesh for the density of states): 13 s on 4 vCPUs (AMD EPYC).", "Our DFT code, r²SCAN+SOC single point with density of states (8 atoms, 196 k-points, 1,568-point k-mesh for the density of states): 21 s on 16 vCPUs (AMD EPYC).", "Together these used 27 vCPU-minutes."]}}